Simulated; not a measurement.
{"formula": "Rb4CaBr6", "space_group": "R-3c", "property": "surface energy and band edges", "of": {"face": "(1 0 -1 1)", "terminations": ["Br, with 2 Rb at 0.43 Å beneath it as cut", "Rb, with Br at 0.51 Å beneath it as cut"]}, "method": {"name": "r²SCAN+rVV10 on a slab, with HSE06 for the band edges that are marked so", "program": "dft", "known_error": "In our tests on ten faces, ionisation energies were on average 0.4 eV off in HSE06 and 0.8 in r²SCAN, and up to 1.1 and 1.7 too low (MgO), and seven faces' affinities 0.3 and 0.4 eV off on average, and up to 0.9 and 1.2; the surface energy is untested."}, "notes": ["The band edges are the crystal's own, and leave out the face's states in the gap, which either side may hold.", "The cut breaks 13.9 Rb–Br (3.37 to 3.65 Å) and 1.2 Ca–Br (2.89 Å) bonds per nm², for the two new faces together.", "The slab's two sides differ, so its energy and stress are their means, and any pair of numbers is in the order of the terminations.", "The slab is bare and stoichiometric. A learned potential (PET-OMat) chose its cut and starting positions, from which r²SCAN+rVV10 relaxed it, with its middle held. A reconstruction may have been missed.", "The remaining notes are on the crystal's structure and ground state.", "The gap of a halide in r²SCAN+rVV10 is typically 25 to 35% too narrow, by our tests."], "structure": {"cell": {"a": 13.056, "c": 16.322}, "sites": [["Rb", "6a", 0, 0, 0.25], ["Rb", "18e", 0.3762, 0, 0.25], ["Ca", "6b", 0, 0, 0], ["Br", "36f", 0.0306, 0.1936, 0.3975]], "relaxed_in": "r²SCAN+rVV10", "starting_structure": "a calculated one from the Materials Cloud three-dimensional crystals database, as copied in the data set Massive Atomic Diversity", "slab": {"atoms": 66, "thickness_A": 27.9, "surface_cell": {"a": 9.3, "b": 9.3, "gamma": 90.8}}}, "values": {"mean_surface_energy_J_per_m2": 0.28, "ionisation_energy_eV": [5.98, 6.31], "electron_affinity_eV": [1.07, 1.4], "ionisation_energy_hse06_eV": [6.45, 6.77], "electron_affinity_hse06_eV": [0.91, 1.23], "filled_surface_states_above_valence_top_eV": 0.31, "mean_tensile_surface_stress_averaged_over_directions_N_per_m": 0.0, "outer_atoms_move_out_from_slab_middle_A": [{"Br": -0.03}, {"Rb": -0.29}]}, "ground_state": {"method": "r²SCAN+rVV10", "program": "dft", "energy_above_hull_meV_per_atom": 0, "magnetic_order": "none"}, "notes_on_the_results": {"notes": ["Another cut of this face gives 0.31 J/m², as the mean of its two sides."]}, "run_times": {"this_property": ["The learned potential PET-OMat, first guess at the structure, which DFT may not use (22 atoms): 11 s on 4 vCPUs (AMD EPYC).", "The learned potential PET-OMat, screening and relaxations of candidate slabs, 4 runs: from 2.0 min (at most 128 atoms, 1 face) to 5.6 min (at most 128 atoms, 13 faces) on 16 vCPUs, summing to 13 min.", "r²SCAN+rVV10 relaxation in a fixed cell, 8 runs (4 k-points, cell with vacuum): from 17 s (44 atoms, 4 steps) to 70 s (44 atoms, 5 steps) on 16 vCPUs, summing to 7.2 min.", "r²SCAN+rVV10 single point, 14 runs (cell with vacuum): from 13 s (44 atoms, 2 k-points) to 2.8 min (66 atoms, 9 k-points) on 16 vCPUs, summing to 12 min.", "r²SCAN+rVV10 single point, 3 runs (22 atoms): from 14 s to 33 s (both of those: 24 k-points) on 4 vCPUs, summing to 66 s.", "r²SCAN+rVV10 single point with band energies, 4 runs (66 atoms, bands at 14 k-points, cell with vacuum): from 94 s (6 k-points) to 4.1 min (9 k-points) on 16 vCPUs, summing to 9.8 min.", "r²SCAN+rVV10 single point with band energies, 2 runs (22 atoms, bands at 1 k-point): 16 s (2×2×2 k-mesh) and 23 s (3×3×3 k-mesh) on 4 vCPUs (Intel Xeon).", "HSE06 single point with band energies (22 atoms, 2×2×2 k-mesh, bands at 1 k-point): 16 s on 32 vCPUs (AMD EPYC).", "HSE06 single point, 4 runs (44 atoms, cell with vacuum): from 30 s (2 k-points) to 1.9 min (4 k-points) on 16 vCPUs, summing to 5.2 min.", "Together these used 13 vCPU-hours.", "These runs were for 4 cuts of its faces together."]}}